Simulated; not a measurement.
{"formula": "Ir5In7", "space_group": "I4mm", "property": "relaxed structure and formation energy", "method": {"name": "r²SCAN", "program": "dft", "known_error": "On alloys and other crystals with few anions or none in our tests, it missed measured formation enthalpies by 0.05 eV per atom and volumes by 1.5% on average. Its competing phases and elements may have used any of our builds. Put on one zero, their energies agreed within 0.13 meV per atom in nine of ten, but about one magnetic run in fifty ended in another state."}, "notes": ["A learned potential took the relaxation's first steps, and DFT finished it. No distortion of lower symmetry was looked for, except any that an order of spins or orbitals brings, so the crystal may be unstable against one.", "The values with spin–orbit coupling rest on a further run, with no atom moved. All the others leave it out.", "The hull is built from a list of measured and predicted phases of these elements, in the same method. Most of those were relaxed by a learned potential and then loosely by DFT, which in a few left the potential's cell as it was.", "In our tests the cohesive energies of 22 transition metals missed by 0.4 eV per atom on average, and a compound carries its elements' errors in proportion.", "The states at the Fermi level are averaged over about 0.1 eV.", "A label such as Ir1 counts that element's sites, in the structure's order.", "The formation energy is relative to fcc Ir and tetragonal In.", "Our list of phases has no other structure of this formula, so none was compared."], "values": {"formation_energy_eV_per_atom": -0.195, "energy_above_hull_meV_per_atom": 51, "cohesive_energy_eV_per_atom": 4.56, "band_gap_eV": 0.0, "states_at_fermi_level_per_eV_per_atom": 0.64, "unenhanced_sommerfeld_coefficient_mJ_per_K2_per_mol_of_atoms": 1.51, "density_g_per_cm3": 12.22, "volume_Å3_per_atom": 19.99, "magnetic_order": "none", "formation_energy_with_spin_orbit_eV_per_atom": -0.189, "band_gap_with_spin_orbit_eV": 0.0, "states_at_fermi_level_with_spin_orbit_per_eV_per_atom": 0.62, "dimensions_of_bonding": 3, "is_polar": true, "nearest_neighbours_Å": {"Ir–In": 2.62, "Ir–Ir": 2.71}, "neighbours": {"Ir1": "5 In (1 at 2.62 and 4 at 2.71 Å) and 4 Ir at 2.71 Å", "Ir2": "3 Ir (1 at 2.71 and 2 at 2.92 Å) and 7 In at 2.72 to 2.84 Å", "In1": "5 Ir (1 at 2.62 and 4 at 2.83 Å)", "In2": "4 Ir (2 at 2.73 and 2 at 2.84 Å) and 6 In (2 at 3.15 and 4 at 3.16 Å)", "In3": "5 Ir (1 at 2.71, 2 at 2.72 and 2 at 2.81 Å) and 4 In (2 at 3.16 and 2 at 3.25 Å)"}, "lowest_mixture_of_other_formulas": [{"formula": "IrIn2", "space_group": "Fm-3m", "share_of_atoms": 0.875, "formation_energy_eV_per_atom": -0.282, "structure_is_from": "Alexandria"}, {"formula": "Ir", "share_of_atoms": 0.125}], "energy_above_that_mixture_meV_per_atom": 51}, "structure": {"cell": {"a": 8.724, "c": 6.305}, "sites": [["Ir", "2a", 0, 0, 0], ["Ir", "8d", 0.2369, 0, 0.2783], ["In", "2a", 0, 0, 0.5843], ["In", "4b", 0, 0.5, 0.0428], ["In", "8c", 0.2178, 0.2178, 0.9502]], "relaxed_in": "r²SCAN", "before_relaxation": {"source": "a calculated one, made by putting other elements into a structure from the Materials Project or the Crystallography Open Database and relaxing it with the learned potential PET-OMat", "space_group": "I4mm", "cell": {"a": 8.77, "c": 6.423}, "sites": [["Ir", "2a", 0, 0, 0], ["Ir", "8d", 0.237, 0, 0.2813], ["In", "2a", 0, 0, 0.589], ["In", "4b", 0, 0.5, 0.0409], ["In", "8c", 0.2173, 0.2173, 0.9504]]}}, "notes_on_the_results": {"notes": ["The relaxed crystal is itself among the listed phases, one from Alexandria.", "No lower state came from starting with parallel or opposed spins."]}, "run_times": {"relaxation_and_ground_state": ["The learned potential PET-MAD, first guess at the structure, which DFT may not use (12 atoms): 10 s on 4 vCPUs (AMD EPYC).", "r²SCAN single point, 8 runs (12 atoms): from 17 s (160 k-points, light settings) to 38 s (160 k-points, spin-polarised, light settings) on 4 vCPUs (AMD EPYC), summing to 3.8 min.", "r²SCAN single point, 4 runs (spin-polarised, light settings): from 18 s (12 atoms, 160 k-points) to 27 s (24 atoms, 80 k-points) on 16 vCPUs (AMD EPYC), summing to 84 s.", "r²SCAN relaxation (12 atoms, 192 k-points, 6 steps): 15 s on 16 vCPUs (AMD EPYC).", "r²SCAN single point with band energies (12 atoms, 256 k-points, bands at 94 k-points): 17 s on 16 vCPUs (AMD EPYC).", "r²SCAN single point with density of states (12 atoms, 5×5×5 k-mesh, 10×10×10 k-mesh for the density of states): 19 s on 16 vCPUs (AMD EPYC).", "r²SCAN+SOC single point with density of states (12 atoms, 5×5×5 k-mesh, 10×10×10 k-mesh for the density of states): 46 s on 16 vCPUs (AMD EPYC).", "Together these used 64 vCPU-minutes."]}}